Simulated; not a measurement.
{"formula": "TmCd", "space_group": "Pm-3m", "property": "the elastic constants, and the bulk, shear and Young's moduli, in a hybrid", "method": {"name": "small strains in a hybrid, starting from the crystal as relaxed in r²SCAN0", "program": "dft", "run_in": "r²SCAN0", "as_run": ["The DFT code strained the relaxed crystal in r²SCAN0. Its stresses are corrected for a coarse k-mesh by runs of r²SCAN. r²SCAN has next to no gap there, so that correction is rough. With unscreened exchange a metal's shear constants may be further off."], "in_general": "The crystal is strained slightly along each independent direction, in the hybrid that relaxed it and its own magnetic order. Each cell's atoms are relaxed on a coarse k-mesh, and r²SCAN's change of stress on a fine one corrects for that, except in a magnetic or correlated insulator, or where a strain nearly closes r²SCAN's gap. The moduli are Hill's means at 0 K. The DFT code relaxes the crystal and each strained cell's atoms, and gives the stresses. Our own scripts combine them and fit the constants.", "caveats": ["Those differ slightly, which adds to the error of any difference between the runs, and can by itself fail a check.", "Our PAW files hold the 4f electrons of Tm in the core, as those of a trivalent ion, so its 4f moments and levels are left out unless a method treats that shell by name."]}, "caution": "Some of these results are doubtful; see the notes after them.", "structure": {"cell": {"a": 3.668}, "sites": [["Tm", "1a", 0, 0, 0], ["Cd", "1b", 0.5, 0.5, 0.5]], "relaxed_in": "r²SCAN0", "starting_structure": "a measured one from the Crystallography Open Database"}, "values": {"bulk_modulus_in_GPa": 68, "shear_modulus_in_GPa": 40, "Young's_modulus_in_GPa": 100}, "notes_on_the_results": {"notes": ["The DFT code strained the relaxed crystal in r²SCAN0. Its stresses are corrected for a coarse k-mesh by runs of r²SCAN. r²SCAN has next to no gap there, so that correction is rough. With unscreened exchange a metal's shear constants may be further off.", "Elastic constants in GPa (atoms relaxed under strains of about 2%): C₁₁ = 96.9, C₁₂ = 54.0, C₄₄ = 60.1.", "A polycrystal, by Hill's mean: bulk modulus 68.3 GPa, shear modulus 39.8 GPa, Young's modulus 100 GPa, Poisson's ratio 0.26.", "With 1,372 k-points on the coarse mesh in place of 864, the bulk and shear moduli are 68.3 and 38.5 GPa, and single strains' stiffnesses move by up to 7%.", "Held at the hybrid's lattice and not its own, and with its atoms relaxed, r²SCAN gives a bulk modulus of 66.6 GPa and a shear modulus of 32.8 GPa."], "on_the_method": {"caveats": ["With 1,372 k-points on the coarse mesh in place of 864, the bulk and shear moduli are 68.3 and 38.5 GPa, and single strains' stiffnesses move by up to 7%."]}}, "run_times": {"this_calculation": ["r²SCAN relaxation in a fixed cell for the elastic constants (2 atoms, 22×22×22 k-mesh, 1 step): 18 s on 4 vCPUs (Intel Xeon).", "r²SCAN relaxation in a fixed cell for the elastic constants, 2 runs (2 atoms, 22×22×22 k-mesh, 1 step): 20 to 25 s each on 16 vCPUs.", "r²SCAN0 relaxation in a fixed cell for the elastic constants, 2 runs (2 atoms, 864 k-points, 1 step): 92 s to 2.9 min each on 16 vCPUs (AMD EPYC).", "r²SCAN single point for the elastic constants, 4 runs (2 atoms): from 11 s (864 k-points) to 14 s (1,372 k-points) on 4 vCPUs (Intel Xeon), summing to 49 s.", "r²SCAN single point for the elastic constants, 2 runs (2 atoms, 22×22×22 k-mesh): 44 to 48 s each on 4 vCPUs (Intel Xeon).", "r²SCAN0 single point for the elastic constants, 2 runs (2 atoms, 1,372 k-points): 2.0 to 2.1 min each on 16 vCPUs (AMD EPYC).", "Together these used 2.7 vCPU-hours."]}}